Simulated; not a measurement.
{"formula": "In2Te5", "space_group": "C2/c", "property": "Bader charges", "method": {"name": "r²SCAN+rVV10, with Bader's analysis of the density", "program": "our DFT code", "known_error": "In our tests on over 100 crystals, our DFT code's and VASP's mean charges of an element differed by 0.01 e in the median, and by about 0.3 e at most, in perchlorates, where our DFT code's match a calculation with all the electrons."}, "notes": ["Sites are numbered by element in the order of the structure's list, and are given only where an element's atoms differ by 0.05 e or more.", "A Bader charge is not an oxidation state: in a salt it's usually smaller, and in an alloy it also counts how the atoms share the space.", "Our own script averages the atoms' charges, and gives any maximum of the density on a bond between two like atoms of a non-metal or metalloid to those atoms.", "The values leave out spin–orbit coupling.", "The remaining notes are on the crystal's structure and ground state.", "Without spin–orbit coupling, a narrow gap in r²SCAN+rVV10 of a compound of Sb, Te, Hg or Tl can be too wide as well as too narrow."], "structure": {"cell": {"a": 16.639, "b": 4.333, "c": 41.329, "beta": 100}, "sites": [["In", "8f", 0.0068, 0.0285, 0.4441], ["In", "8f", 0.1357, 0.4711, 0.6112], ["In", "8f", 0.2028, 0.4279, 0.7789], ["Te", "4e", 0, 0.0924, 0.25], ["Te", "8f", 0.038, 0.0277, 0.1264], ["Te", "8f", 0.0572, 0.4605, 0.8012], ["Te", "8f", 0.0907, 0.4727, 0.5405], ["Te", "8f", 0.1708, 0.0057, 0.4691], ["Te", "8f", 0.1854, 0.4306, 0.7081], ["Te", "8f", 0.1856, 0.458, 0.9187], ["Te", "8f", 0.1984, 0.006, 0.3679]], "relaxed_in": "r²SCAN+rVV10", "starting_structure": "a measured one from the Crystallography Open Database"}, "values": {"mean_charges_e": {"In": 0.81, "Te": -0.32}, "charges_of_unlike_sites_e": {"Te1": 0.07, "Te2": -0.54, "Te3": -0.29, "Te4": -0.56, "Te5": -0.29, "Te6": -0.57, "Te7": 0.08, "Te8": -0.32}, "mean_basin_volumes_Å3": {"In": 22.9, "Te": 39.8}}, "ground_state": {"method": "r²SCAN+rVV10", "program": "our DFT code", "energy_above_hull_meV_per_atom": 0, "magnetic_order": "none"}, "run_times": {"this_property": ["Our DFT code, r²SCAN+rVV10 single point with Bader charges (42 atoms, 40 k-points): 93 s on 16 vCPUs (AMD EPYC)."]}}